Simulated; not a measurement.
{"formula": "Ag2MgSnSe4", "space_group": "I-4", "property": "Seebeck coefficient against doping and temperature", "of": {"carriers": "holes"}, "method": {"name": "Boltzmann equation at a constant relaxation time, on r²SCAN's bands with spin–orbit coupling and without rVV10", "program": "The DFT code and BoltzTraP2 26.3.1", "known_error": "In our tests on 18 doped crystals with gaps under 1 eV in r²SCAN, it missed 76 measured coefficients by 24 μV/K in the median, and nine in ten by under 100."}, "notes": ["BoltzTraP2 interpolated the bands from 138 k-points that symmetry leaves distinct, and misses further points near the edges by about 3 meV.", "Each mass is that of one parabolic band with as many holes and the same conductivity or Seebeck coefficient. Those are of the holes alone, and count the undoped crystal's own among them.", "The values without an axis are for grains of all orientations side by side.", "While one sign of carrier conducts, the coefficient depends on how the relaxation time changes with energy, and not on its length. The second set of values has scattering in proportion to the density of states, which in doped crystals missed measurements by more, nearly always falling short, and sometimes had the wrong sign.", "Doping only moves the Fermi level in the static crystal's bands, which is crude at 10²¹ per cm³. Phonon drag and polarons are left out, and whether the crystal can be so doped or so heated isn't calculated.", "The remaining notes are on the crystal's structure and ground state.", "r²SCAN+rVV10 puts Cu's and Ag's filled d levels too high, so such a compound's gap is typically 0.6 to 1.1 eV too narrow, and can close."], "caution": "Some of these results are doubtful; see the notes after them.", "structure": {"cell": {"a": 6.075, "c": 11.688}, "sites": [["Ag", "2a", 0, 0, 0], ["Ag", "2c", 0, 0.5, 0.25], ["Mg", "2b", 0, 0, 0.5], ["Sn", "2d", 0, 0.5, 0.75], ["Se", "8g", 0.2378, 0.2527, 0.6245]], "relaxed_in": "r²SCAN+rVV10", "starting_structure": "a calculated one from the Alexandria database"}, "values": {"net_doping_per_cm3": [1e+18, 1e+19, 1e+20, 1e+21], "seebeck_coefficient_microvolt_per_K": {"300 K": [471, 284, 144, 64], "600 K": [628, 435, 254, 120], "900 K": [118, 506, 328, 163]}, "seebeck_coefficient_with_scattering_by_density_of_states_microvolt_per_K": {"300 K": [361, 174, 48, 8], "600 K": [454, 303, 129, 27], "900 K": [-453, 123, 197, 61]}, "seebeck_coefficient_by_axis_microvolt_per_K": {"a": {"300 K": [504, 313, 157, 61], "600 K": [642, 447, 261, 118], "900 K": [104, 510, 331, 163]}, "c": {"300 K": [440, 253, 124, 68], "600 K": [609, 416, 242, 122], "900 K": [142, 499, 322, 162]}}, "conductivity_over_relaxation_time_1e18_per_ohm_m_s": {"300 K": [0.039, 0.37, 3.0, 21], "600 K": [0.027, 0.26, 2.4, 18], "900 K": [0.042, 0.2, 1.9, 16]}, "conductivity_over_relaxation_time_by_axis_1e18_per_ohm_m_s": {"a": {"300 K": [0.029, 0.29, 2.7, 20], "600 K": [0.024, 0.24, 2.3, 17], "900 K": [0.04, 0.19, 1.8, 15]}, "c": {"300 K": [0.059, 0.54, 3.5, 22], "600 K": [0.032, 0.32, 2.8, 20], "900 K": [0.046, 0.23, 2.2, 17]}}, "undoped_seebeck_coefficient_microvolt_per_K": {"600 K": -468, "900 K": -326}, "undoped_seebeck_coefficient_with_scattering_by_density_of_states_microvolt_per_K": {"600 K": -613, "900 K": -395}, "undoped_seebeck_coefficient_by_axis_microvolt_per_K": {"a": {"600 K": -483, "900 K": -332}, "c": {"600 K": -441, "900 K": -312}}, "undoped_conductivity_over_relaxation_time_1e18_per_ohm_m_s": {"600 K": 0.003, "900 K": 0.065}, "undoped_conductivity_over_relaxation_time_by_axis_1e18_per_ohm_m_s": {"a": {"600 K": 0.0029, "900 K": 0.063}, "c": {"600 K": 0.0032, "900 K": 0.068}}, "undoped_carriers_of_each_sign_per_cm3": {"600 K": 1.4e+16, "900 K": 3.8e+17}, "fermi_level_below_the_valence_band_top_eV": {"300 K": [-0.07, -0.01, 0.07, 0.22], "600 K": [-0.23, -0.11, 0.02, 0.19], "900 K": [-0.42, -0.25, -0.06, 0.15]}, "conductivity_mass_in_electron_masses": {"300 K": [0.73, 0.76, 0.94, 1.4], "600 K": [1.1, 1.1, 1.2, 1.5], "900 K": [1.4, 1.4, 1.5, 1.8]}, "seebeck_mass_in_electron_masses": {"300 K": [0.84, 0.89, 1.2, 2.2], "600 K": [1.4, 1.5, 1.6, 2.2], "900 K": [1.9, 1.9, 2.0, 2.3]}, "highest_power_factor_over_relaxation_time_1e10_W_per_m_K2_s": {"300 K": 8.6, "600 K": 26, "900 K": 41}, "doping_at_that_power_factor_per_cm3": {"300 K": 7e+20, "600 K": 1e+21, "900 K": 1e+21}, "seebeck_coefficient_at_that_power_factor_microvolt_per_K": {"300 K": 76, "600 K": 120, "900 K": 163}, "with_a_coefficient_of_at_least_100_microvolt_per_K": {"highest_power_factor_over_relaxation_time_1e10_W_per_m_K2_s": {"300 K": 8.0}, "doping_at_that_power_factor_per_cm3": {"300 K": 3e+20}, "seebeck_coefficient_at_that_power_factor_microvolt_per_K": {"300 K": 101}}, "gap_of_these_bands_eV": 0.73}, "ground_state": {"method": "r²SCAN+rVV10", "program": "dft", "energy_above_hull_meV_per_atom": 19, "magnetic_order": "none"}, "notes_on_the_results": {"notes": ["The undoped crystal's own electrons and holes change the coefficient by 10 μV/K or more up to 10¹⁹ per cm³ at 900 K, and the second set's often at heavier doping and lower temperature too. Those values hang on the gap, and on giving electrons and holes the same relaxation time. r²SCAN usually makes a gap too narrow. HSE06 gives these bands a gap of 1.27 eV.", "The bands have a gap of 0.73 eV, against a gap of 0.77 eV without spin–orbit coupling.", "Within 0.3 eV of their top, the valence bands have maxima at Γ (one valley) and at Γ (one valley, 0.15 eV lower).", "The undoped values hang on the gap, and the coefficient above all on the assumption that electrons and holes have the same relaxation time. At 600 K they hold only for a perfect crystal, since a real one's defects can outnumber so few carriers. At 300 K the gap is too wide for the sums to give them.", "The highest power factor is sought among the dopings of 10¹⁷ to 10²¹ per cm³ that give the coefficient the carriers' own sign, and leave the Fermi level within 0.5 eV of the gap. At 600 and 900 K it is still rising at one of those limits. At 300 K its coefficient is under 100 μV/K in size, so the carriers' own conduction of heat would leave a poor thermoelectric."]}, "run_times": {"this_property": ["r²SCAN single point, 2 runs (8 atoms): 9 s (4×4×4 k-mesh) and 19 s (200 k-points) on 4 vCPUs (AMD EPYC).", "r²SCAN single point with band energies, 2 runs (8 atoms, 5×5×5 k-mesh): 14 s (bands at 3 k-points) and 29 s (bands at 97 k-points) on 4 vCPUs (AMD EPYC).", "r²SCAN+SOC single point with band energies, 4 runs (8 atoms, 5×5×5 k-mesh): from 20 s (bands at 15 k-points) to 41 s (bands at 83 k-points) on 16 vCPUs (AMD EPYC), summing to 1.9 min.", "BoltzTraP2, band interpolation and Boltzmann transport (8 atoms, 10 bands, 138 irreducible k-points): 12 s on 4 vCPUs (AMD EPYC).", "BoltzTraP2, band interpolation and search for valleys (8 atoms, 10 bands, 138 irreducible k-points): 10 s on 4 vCPUs (AMD EPYC).", "Together these used 36 vCPU-minutes."]}}